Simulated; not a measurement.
{"formula": "Mn2NbAl", "space_group": "Fm-3m", "property": "magnetic ground state among collinear orders", "method": {"name": "r²SCAN", "program": "dft", "known_error": "On metals of V to Ni other than oxides and halides in our tests, it told rightly whether a magnet has a net moment or is an antiferromagnet in 82 of 96, made strong magnets' net moments 14% too large on average, and gave moments to 13 of 22 that have no magnetic order. Its competing phases and elements may have used any of our builds. Put on one zero, their energies agreed within 0.13 meV per atom in nine of ten, but about one magnetic run in fifty ended in another state."}, "notes": ["The moments are spins alone, and a site's is that within a sphere whose radius is about 0.4 of its atom's shortest bond.", "The polarisation is averaged over about 0.1 eV.", "Moments that are too large can reverse the polarisation's sign, as they do in iron.", "In our tests r²SCAN made most magnetic metals' net moments too large, a few by over half. A weak moment can be several times too large, and even a large one may not be real.", "r²SCAN's large moments on Mn made several metals' volumes over 5% too large in our tests."], "caution": "Some of these results are doubtful; see the notes after them.", "values": {"magnetic_order": "ferrimagnetic", "kind_of_order_is_decided_in_this_method": true, "net_moment_μB_per_formula_unit": 5.2, "magnetisation_T": 1.01, "site_moments_μB": {"Mn": 3.3, "Nb": -0.99, "Al": -0.08}, "spin_polarisation_at_fermi_level_percent": 2, "list_of_orders": [{"order": "parallel spins on Mn with Nb opposed", "energy_meV_per_magnetic_atom": 0}, {"order": "spins opposed in 1/6 of the Mn–Mn pairs at 3.11 Å", "energy_meV_per_magnetic_atom": 101}, {"order": "spins opposed in half of the Mn–Mn pairs at 3.11 Å", "energy_meV_per_magnetic_atom": 132}, {"order": "spins opposed in 2/3 of the Mn–Mn pairs at 3.11 Å", "energy_meV_per_magnetic_atom": 135}, {"order": "spins opposed in all of the Mn–Mn pairs at 3.11 Å (2.0 μB on Mn)", "energy_meV_per_magnetic_atom": 645}]}, "structure": {"cell": {"a": 6.22}, "sites": [["Mn", "8c", 0.25, 0.25, 0.25], ["Nb", "4a", 0, 0, 0], ["Al", "4b", 0.5, 0.5, 0.5]], "relaxed_in": "r²SCAN", "starting_structure": "a calculated one from the Open Quantum Materials Database"}, "ground_state": {"method": "r²SCAN", "program": "dft", "energy_above_hull_meV_per_atom": 0}, "notes_on_the_results": {"notes": ["By their coarse meshes of k-points, the list's energies can be several meV off.", "This is the lowest state found from eight collinear starts. The list's distances and energies, per Mn, are from rougher runs with fewer k-points, on the structure relaxed from parallel spins. With the two compared states relaxed and with the full k-points, the best other state of short period whose large spins aren't parallel (spins opposed in 2/3 of the pairs at 3.11 Å) lies 120 meV per Mn higher. An order that turns over less often, as with two layers up and two down, or unevenly, as with one spin in four, lies closer to parallel spins, at +88 meV per Mn with the full k-points, but isn't counted as the best other state. The list leaves out further states, from +249 up."]}}